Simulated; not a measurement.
{"property": "capture of carriers at a defect's level", "host": "diamond", "formula": "C", "space_group": "Fd-3m", "defect": "Al on a site of C next to a vacancy of C", "symbol": "Al_C–v_C", "level": "(-2/-3)", "series": ["Capture at the levels of Al_C–v_C in diamond", "Capture at the (-2/-3) level of Al_C in diamond, alone and with a neighbouring defect", "Capture at the (-2/-3) level of v_C in diamond, alone and with a neighbouring defect"], "method": "Every value is calculated by DFT, and not measured, in our plane-wave PAW DFT code. Each is under its method's name: the screened hybrid HSE06; DD-r²SCAN, which is r²SCAN with a share of 1/ε∞ = 0.173 of unscreened exact exchange; the middle-range hybrid HISS; or plain r²SCAN, whose gap is too narrow. The cell has 216 sites, on r²SCAN's lattice, with a shifted 2×2×2 k-mesh and smooth cutoffs centred on 390 eV (HSE06, DD-r²SCAN, HISS and r²SCAN). Each charge's start came from a search of many sites, shapes and spins in r²SCAN and HSE06, on an earlier build. HSE06 relaxed those starts. To find two states that a downhill path joins, one charge's structure is then given the other charge and relaxed. Each method relaxed both states at those spins, and followed each along the line through the minima, with closed shells kept unpolarised. Lower electronic states were searched for at both minima's structures, and not at the other points. The points take a looser SCF tolerance than the default, which moved a test's energy by under 0.2 meV. Where the carrier leaves its orbital on the defect, the difference of the two curves is extended as a straight line. Levels have Kumagai and Oba's correction (Phys. Rev. B 89, 195205), and count from that method's own band edges. Cross-sections follow Alkauskas, Yan and Van de Walle (Phys. Rev. B 90, 075202), on each method's anharmonic curves. All take HSE06's electron–phonon coupling with the bands within 26 meV of the edge, uncorrected for the cell's charge, and a point charge's Sommerfeld factor at HSE06's harmonic mean mass. That analysis is by our own code. There is no spin–orbit coupling, dispersion term, vibrational entropy or narrowing of the gap by vibrations.", "lab_check": {"result": "This kind missed most of the marks that were set before it was compared with measurements. Only its levels passed. The figures are HSE06's, mostly for Si, Ge and GaN, and no gate oxide or silicon nitride was checked.", "levels": "Passed in HSE06 and DD-r²SCAN, and missed in the other two. 55 of 57 were found, and missed by 0.13 eV on average (10% of the gap), and by up to 0.67. DD-r²SCAN's missed by 0.13, HISS's by 0.18 and r²SCAN's by 0.28. Differences within a host missed by 0.14 eV, which is 90% of their mean size, though those over 0.2 eV had the right sign in 93% of pairs. The only three in oxides (Ga₂O₃ and ZnO) were all about 0.4 eV too shallow (34 to 71% of their depth). HSE06's gaps of GaN and AlN are 8% too narrow, and the other hybrids' 5 to 16% too wide. Oxides' gaps may be further off.", "relaxation_energies": "Missed. 20 were too large by 0.17 eV on average (53% of the measured mean), as an offset and not a factor, and the other hybrids' were larger still. In GaN about 0.07 eV of that comes from how the measured ones are defined. Changes within a host were good to 28%, and those over 0.1 eV had the right sign in 96% of pairs. Ten phonon energies were 37% too low, largely as they leave out the ions beyond the cell.", "light": "Missed. All 16 energies were too low, by 0.45 eV on average (17%; DD-r²SCAN's missed by 12% and HISS's by 11%) and by up to 1.3 in ZnO, though changes over 0.2 eV within a host all had the right sign. Ten widths in GaN were within 11% on average, but their order was unreliable.", "cross_sections": "Missed badly. 30 of 44 got a value. The 16 that release under three times their relaxation energy were off by a median factor of 10, and by up to 10⁵. The other 14 were off by a median factor of about 6,000, and by up to 10¹⁰ or more, nearly all too low, as were all 7 at attractive centres.", "barriers": "Missed. The cross-sections' own had a value for only 11, which missed by 0.02 eV on average, or as much as their size. Of the 16 classical barriers on the curves, 8 were under 0.1 eV, and the rest were 0.12 to 2.3 eV. So a high barrier or a small cross-section here doesn't show that the real capture is slow."}, "known_error": "A random sample, of 69 levels of 25 defects, was repeated in HSE06 in a cell about twice as large, at one k-point. In gaps over 2 eV the levels moved by 0.3% of the gap on average, the relaxation energies by 1.5% of their mean and the barriers by 5% of theirs. In narrower gaps those were 1.3%, 7% and 27%, the last mostly in a few cases. Cross-sections typically moved under twofold, but at worst by over 10⁵ (in Ge). By the later, fuller set of those repeats, about one in nine distances between the minima, and one in seven Huang–Rhys factors, moved by 10% or more. Searching 26 crossings in all coordinates changed their barriers by about 20% of their mean, and lowered 5 by over 0.1 eV. In a small cell, VASP's HSE06 repeated 172 sums of the two relaxation energies to 0.3% of their mean in the wider gaps, and to 0.5% in the narrower. In one more it ended in another electronic state, and was 55% higher. A barrier that rests on an extended curve is rough. Searching 61 defects again, with three times the random moves, found a lower state at 7 of their 183 stable charges (4%).", "definitions": "Q is the mass-weighted distance along the straight line from the higher charge's minimum (x = 0) to the lower's (x = 1). A charge's relaxation energy is its energy at the other's structure above its own minimum. Its phonon energy is from the cell's curvature along Q about that minimum, and its Huang–Rhys factor counts the phonons in its relaxation. A barrier on the curves is the least classical energy at which the two states meet, with the carrier at its band's edge. Tunnelling or a crossing off the line can make a real activation energy far lower, and a repulsive centre's field adds to it. Marcus's is (released − λ)²/4λ, for the mean relaxation energy λ, where the two are within twofold. A capture is inverted if it releases more than the final charge's relaxation energy. Light's energies are vertical ones, between the level and that band's edge. They're given where they lie in the gap and both charges keep the carrier on the defect, and don't show that it glows. A width is at half height, for a Gaussian. It takes one vibration along the line for all those in the cell, and so is narrower than they would give wherever soft and stiff ones both take part. A cross-section is for direct capture by many phonons alone, into one final structure, and is the coefficient over √(3kT/m), with the density-of-states mass. It leaves out capture through excited or hydrogen-like states, other vibrations, Auger capture and light, so a real one can be far larger. The carrier is taken to be in its band, though many oxides trap holes by themselves. A host's atom between the sites, with an empty site beside it, has sometimes just swung aside by about 1 Å, with its bonds whole. A small v is a vacancy.", "notes_with_values_in_HSE06_unless_they_name_another_method": ["Some of these results are doubtful; see the notes after them."], "band_gap_eV": {"HSE06": 5.29, "DD-r²SCAN": 5.59, "HISS": 6.02, "r²SCAN": 4.36}, "level_above_valence_band_eV": {"HSE06": 3.69, "DD-r²SCAN": 3.77, "HISS": 3.93, "r²SCAN": 3.29}, "distance_between_the_minima_u½Å": {"HSE06": 0.24, "DD-r²SCAN": 0.24, "HISS": 0.6, "r²SCAN": 0.17}, "longest_move_of_an_atom_Å": {"HSE06": 0.02, "DD-r²SCAN": 0.02, "HISS": 0.09, "r²SCAN": 0.01}, "states": [{"charge": -2, "net_spin_μB": 1, "structure_in_HSE06": "One Al lies about midway between a 4-fold site of C and a 4-fold site of C, both empty, with 6 C at 2.00 to 2.03 Å.", "relaxation_is_a_rough_one_from_an_extended_curve_in": "r²SCAN", "relaxation_energy_eV": {"HSE06": 0.06, "DD-r²SCAN": 0.06, "HISS": 0.1, "r²SCAN": 0.03}, "phonon_energy_meV": {"HSE06": 92, "DD-r²SCAN": 93, "HISS": 59, "r²SCAN": 92}, "Huang_Rhys_factor": {"HSE06": 0.61, "DD-r²SCAN": 0.65, "HISS": 1.8, "r²SCAN": 0.31}}, {"charge": -3, "net_spin_μB": 0, "structure_in_HSE06": "One Al lies about midway between a 4-fold site of C and a 4-fold site of C, both empty, with 6 C at 2.00 Å.", "relaxation_energy_eV": {"HSE06": 0.06, "DD-r²SCAN": 0.06, "HISS": 0.25, "r²SCAN": 0.03}, "phonon_energy_meV": {"HSE06": 93, "DD-r²SCAN": 94, "HISS": 79, "r²SCAN": 98}, "Huang_Rhys_factor": {"HSE06": 0.61, "DD-r²SCAN": 0.65, "HISS": 3.1, "r²SCAN": 0.33}}], "electron_capture": {"reaction": "Al_C–v_C(-2) + e⁻ → Al_C–v_C(-3)", "centre": "repulsive", "energy_released_eV": {"HSE06": 1.6, "DD-r²SCAN": 1.82, "HISS": 2.09, "r²SCAN": 1.07}, "barrier_on_the_curves_eV": {"HSE06": "over 2.5", "DD-r²SCAN": "over 2.5", "HISS": "over 2.5", "r²SCAN": "over 2.5"}, "Marcus's_barrier_eV": {"HSE06": "over 2.5", "DD-r²SCAN": "over 2.5", "r²SCAN": "over 2.5"}, "emitted_light_eV": {"HSE06": 1.55, "DD-r²SCAN": 1.76, "HISS": 1.85, "r²SCAN": 1.03}, "its_width_at_0_K_eV": {"HSE06": 0.17, "DD-r²SCAN": 0.18, "HISS": 0.35, "r²SCAN": 0.14}, "absorbed_light_that_frees_the_carrier_eV": {"HSE06": 1.66, "DD-r²SCAN": 1.88, "HISS": 2.2}, "doubts_on_the_cross_section": "In HSE06 the capture releases over three times its relaxation energy, where one vibration gives far too little, and other routes usually take over. The coupling is that of one of several orbitals of nearly the same energy, so the carrier's own may differ. A point charge overstates the repulsion of so heavy or weakly screened a carrier.", "direct_multiphonon_cross_section_at_300_K_cm²": {"HSE06": "under 1e-24", "DD-r²SCAN": "under 1e-24", "HISS": "under 1e-24", "r²SCAN": "under 1e-24"}, "in_HSE06": {"coupling_eV_per_u½Å": 0.026, "coupling_taken_at": "Al_C–v_C(-3)", "Sommerfeld_factor_at_300_K": 1.8e-06}}, "hole_capture": {"reaction": "Al_C–v_C(-3) + h⁺ → Al_C–v_C(-2)", "centre": "attractive", "energy_released_eV": {"HSE06": 3.69, "DD-r²SCAN": 3.77, "HISS": 3.93, "r²SCAN": 3.29}, "barrier_rests_on_an_extended_curve_in": "HSE06, DD-r²SCAN and r²SCAN", "barrier_on_the_curves_eV": {"HSE06": "over 2.5", "DD-r²SCAN": "over 2.5", "HISS": "not found, as the level stops moving", "r²SCAN": "over 2.5"}, "Marcus's_barrier_eV": {"HSE06": "over 2.5", "DD-r²SCAN": "over 2.5", "r²SCAN": "over 2.5"}, "emitted_light_eV": {"HSE06": 3.64, "DD-r²SCAN": 3.71, "HISS": 3.82}, "its_width_at_0_K_eV": {"HSE06": 0.17, "DD-r²SCAN": 0.18, "HISS": 0.1}, "absorbed_light_that_frees_the_carrier_eV": {"HSE06": 3.75, "DD-r²SCAN": 3.83, "HISS": 4.17, "r²SCAN": 3.32}, "doubts_on_the_cross_section": "In HSE06 the capture releases over three times its relaxation energy, where one vibration gives far too little, and other routes usually take over. An attractive centre often captures much faster through its hydrogen-like states.", "direct_multiphonon_cross_section_at_300_K_cm²": {"HSE06": "under 1e-24", "DD-r²SCAN": "under 1e-24", "r²SCAN": "under 1e-24"}, "in_HSE06": {"coupling_eV_per_u½Å": 0.033, "coupling_taken_at": "Al_C–v_C(-2)", "Sommerfeld_factor_at_300_K": 48.0}}, "agreement_between_methods": {"the_level_lies": {"in the gap's upper half": "HSE06, DD-r²SCAN, HISS and r²SCAN"}, "the_lower_barrier_on_the_curves_is": {"neither, within 0.05 eV or both too high": "HSE06, DD-r²SCAN and r²SCAN"}, "the_electron's_capture_is": {"inverted": "HSE06, DD-r²SCAN, HISS and r²SCAN"}, "the_hole's_capture_is": {"inverted": "HSE06, DD-r²SCAN, HISS and r²SCAN"}, "range_of_λ_among_the_hybrids_as_percent_of_its_mean": 121}, "atoms_in_HSE06": {"orbital_that_takes_the_carrier": "By Löwdin's projections at x = 0.5 and one k-point, which can make like atoms differ, it has 24% on C6 (mostly p), 24% on C5 (mostly p), 7% on C4 (mostly p), 7% on C3 (mostly p), 5% on C2 (mostly p) and 5% on C1 (mostly p), and 5% on the half of the atoms that is furthest from the defect.", "bonds_and_near_distances_that_change_most_Å_from_-2_to_-3": ["C5–Al1 2.025 → 2.004", "C6–Al1 2.025 → 2.004", "C3–C8 1.516 → 1.506", "C7–C4 1.516 → 1.506", "C1–C10 1.515 → 1.506", "C9–C2 1.515 → 1.506"], "columns": "atom | place at x = 0, in Å from the defect's middle | move to x = 1, in Å | moments at x = 0 and 1, in μB", "nearest_atoms": ["Al1 | 0.00 0.00 0.00 | 0.00 0.00 0.00 | 0.06 0.00", "C1 | -1.35 1.37 0.55 | -0.01 -0.01 0.00 | 0.04 0.00", "C2 | 1.35 -1.37 -0.55 | 0.01 0.01 0.00 | 0.04 0.00", "C3 | -1.35 -0.55 -1.37 | -0.01 0.00 0.01 | 0.05 0.00", "C4 | 1.35 0.55 1.37 | 0.01 0.00 -0.01 | 0.05 0.00", "C5 | 0.55 1.38 -1.38 | 0.00 -0.01 0.02 | 0.20 0.00", "C6 | -0.55 -1.38 1.38 | 0.00 0.02 -0.02 | 0.20 0.00", "C7 | 2.24 1.37 0.46 | 0.01 0.00 0.00 | 0.01 0.00", "C8 | -2.24 -1.37 -0.46 | -0.01 0.00 0.00 | 0.01 0.00", "C9 | 2.24 -0.46 -1.37 | 0.00 0.00 0.00 | 0.01 0.00", "C10 | -2.24 0.46 1.37 | 0.00 0.00 0.00 | 0.01 0.00"]}, "curves_in_HSE06": {"columns": "x | Q in u½Å | the cell's energy in eV above its own minimum, of Al_C–v_C(-2) | of Al_C–v_C(-3). Brackets mark a point that the curve leaves out, as one charge's electrons are changing their state there or before it, and a dash one that wasn't obtained.", "points": ["-6.98 | -1.64 | 2.592 | 3.429", "-5.08 | -1.20 | 1.394 | 2.027", "-3.30 | -0.78 | 0.595 | 1.030", "-1.58 | -0.37 | 0.138 | 0.376", "0.00 | 0.00 | 0.000 | 0.057", "0.50 | 0.12 | 0.014 | 0.014", "1.00 | 0.24 | 0.056 | 0.000", "2.56 | 0.60 | (0.177) | 0.142", "4.20 | 0.99 | – | 0.605", "5.84 | 1.38 | – | 1.405", "7.55 | 1.78 | – | 2.605"]}, "host_crystal": {"primitive_cell_Å": ["0.0000 1.7799 -1.7799", "-1.7799 -1.7799 0.0000", "0.0000 1.7799 1.7799"], "supercell_matrix": [[-3, 0, 3], [-3, 0, -3], [-3, -6, -3]], "nearest_image_Å": 10.7, "means_over_directions_in_r²SCAN": {"optical_permittivity": 5.78, "static_permittivity": 5.78}, "masses_of_one_band_and_valley_in_HSE06": {"electron": {"density_of_states": 0.48, "harmonic_mean": 0.37}, "hole": {"density_of_states": 0.61, "harmonic_mean": 0.33}}}, "notes_on_the_results": {"notes_with_values_in_HSE06_unless_they_name_another_method": ["In HSE06, DD-r²SCAN, HISS and r²SCAN the charge correction of Al_C–v_C(-3) is large or fits poorly, so the level is less sure.", "In HISS the level stops moving along the line before it reaches the valence band. An excited state, which an extended curve may follow, or other motions could still take it there, so this doesn't show that holes are captured slowly.", "In HISS the carrier moves to other atoms on the way to the valence band, and the curves follow it. Its first orbital might still reach the band."]}, "run_times": ["HSE06 relaxation and search for lower electronic states in our DFT code, 3 runs (215 atoms): 20 to 60 s each on one H100.", "HSE06 in our DFT code: both charges' relaxations, the points of both curves, and the searches for lower electronic states (215 atoms): 224 s on one H100.", "HSE06 relaxation of the perfect supercell, and band edges in the primitive cell, in our DFT code (216 atoms): 9 s on one H200.", "HSE06 electron–phonon couplings with the band edges in our DFT code (215 atoms): 110 s on one H100.", "DD-r²SCAN in our DFT code: both charges' relaxations, the points of both curves, and the searches for lower electronic states (215 atoms): 204 s on one H100.", "DD-r²SCAN relaxation of the perfect supercell, and band edges in the primitive cell, in our DFT code (216 atoms): 15 s on one H200.", "HISS in our DFT code: both charges' relaxations, the points of both curves, and the searches for lower electronic states (215 atoms): 225 s on one H100.", "HISS relaxation of the perfect supercell, and band edges in the primitive cell, in our DFT code (216 atoms): 27 s on one H200.", "r²SCAN in our DFT code: both charges' relaxations, the points of both curves, and the searches for lower electronic states (215 atoms): 1,080 s on 32 vCPUs (AMD EPYC 9755).", "r²SCAN relaxation of the perfect supercell, and band edges in the primitive cell, in our DFT code (216 atoms): 27 s on 32 vCPUs (Intel Xeon)."]}